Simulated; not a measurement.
{"formula": "Tl3CmS3", "space_group": "P2_1/m", "property": "relaxed structure and formation energy", "method": {"name": "r²SCAN+rVV10", "program": "dft", "known_error": "On compounds of Pa to Cm in our tests, with or without rVV10, it missed over 50 measured formation enthalpies by 0.07 to 0.08 eV per atom and 147 volumes by 2.2% on average."}, "notes": ["DFT took every step of the relaxation. No distortion of lower symmetry was looked for, except any that an order of spins or orbitals brings, so the crystal may be unstable against one.", "The values with spin–orbit coupling rest on a further run, with no atom moved and the spins started along c. All the others leave it out. With Pa to Cm we haven't tested the coupling's effect on the formation energy against measurement, and it can differ much between functionals and between programs.", "The hull is built from a list of measured and predicted phases of these elements, in the same method. Most of those were relaxed by a learned potential and then loosely by DFT, which in a few left the potential's cell as it was.", "In our tests the cohesive energies of Th to Cm missed by up to 1 eV per atom.", "Without spin–orbit coupling, which lowers free atoms of Tl, Pb, Bi and Po, the cohesive energy is too high.", "The density takes Cm's mass number as 247.", "A label such as Tl1 counts that element's sites, in the structure's order.", "Our list of phases has no other structure of this formula, so none was compared.", "Nearly all the compounds of Cm from which the hull is built are copies of like elements' compounds, so a missing competing phase is likelier than usual.", "Curium has no stable isotope, so this crystal is radioactive.", "A non-collinear magnetic order, of which none was calculated, may be lower.", "Its gap is called direct or indirect in the zone of the magnetic cell, which is twice as large as the crystal's primitive cell and folds its bands.", "The gap in r²SCAN+rVV10 is typically 20 to 30% too narrow, by our tests.", "With spin–orbit coupling a gap in r²SCAN+rVV10 is usually too narrow, so it needn't be nearer the real one than the gap without.", "r²SCAN+rVV10 can choose the wrong magnetic order, or give one to a crystal that really has none."], "caution": "Some of these results are doubtful; see the notes after them.", "structure": {"cell": {"a": 8.581, "b": 4.082, "c": 11.753, "beta": 96.96}, "sites": [["Tl", "2e", 0.1058, 0.25, 0.3524], ["Tl", "2e", 0.1785, 0.25, 0.8552], ["Tl", "2e", 0.665, 0.25, 0.8834], ["Cm", "2e", 0.6124, 0.25, 0.3825], ["S", "2e", 0.1665, 0.25, 0.6033], ["S", "2e", 0.5794, 0.25, 0.146], ["S", "2e", 0.6119, 0.25, 0.6202]], "relaxed_in": "r²SCAN+rVV10", "before_relaxation": {"source": "a guess, made by putting other elements into another crystal's structure, with its cell estimated from like compounds, by learned potentials and a fit to DFT's volumes", "space_group": "P2_1/m", "cell": {"a": 8.761, "b": 4.163, "c": 11.995, "beta": 94.3}, "sites": [["Tl", "2e", 0.1166, 0.25, 0.3672], ["Tl", "2e", 0.1685, 0.25, 0.8532], ["Tl", "2e", 0.6385, 0.25, 0.8758], ["Cm", "2e", 0.6154, 0.25, 0.3817], ["S", "2e", 0.1656, 0.25, 0.61], ["S", "2e", 0.597, 0.25, 0.1484], ["S", "2e", 0.6054, 0.25, 0.6165]]}}, "values": {"formation_energy_eV_per_atom": -1.107, "energy_above_hull_meV_per_atom": 0, "cohesive_energy_eV_per_atom": 4.03, "band_gap_eV": 1.24, "gap_is_direct": false, "least_direct_gap_eV": 1.59, "density_g_per_cm3": 7.77, "volume_Å3_per_atom": 29.19, "magnetic_order": "antiferromagnetic", "kind_of_order_is_decided_in_this_method": true, "net_moment_μB_per_formula_unit": 0.0, "formation_energy_with_spin_orbit_eV_per_atom": -1.044, "band_gap_with_spin_orbit_eV": 1.07, "dimensions_of_bonding": 3, "is_polar": false, "nearest_neighbours_Å": {"Cm–S": 2.76, "Tl–S": 2.91}, "neighbours": {"Tl1": "5 S (1 at 2.93, 2 at 3.15 and 2 at 3.19 Å)", "Tl2": "3 S (2 at 2.91 and 1 at 2.95 Å) [TlS₃ trigonal pyramid]", "Tl3": "4 S (2 at 2.92, 1 at 3.07 and 1 at 3.26 Å) [TlS₄, all to one side, with angles of 82, 83, 89 and 159°]", "Cm": "6 S at 2.76 to 2.80 Å [CmS₆ octahedron, angles 86 to 95°]", "S1": "2 Cm at 2.78 Å and 4 Tl (1 at 2.93, 1 at 2.95 and 2 at 3.19 Å)", "S2": "1 Cm at 2.76 Å and 5 Tl (2 at 2.91, 2 at 2.92 and 1 at 3.26 Å)", "S3": "3 Cm (1 at 2.79 and 2 at 2.80 Å) and 3 Tl (1 at 3.07 and 2 at 3.15 Å)"}, "shortest_distances_of_other_pairs_Å": {"Tl–Tl": 3.8}, "lowest_mixture_of_other_formulas": [{"formula": "TlCmS2", "space_group": "R-3m", "share_of_atoms": 0.571, "formation_energy_eV_per_atom": -1.615, "structure_is_by_analogy": true}, {"formula": "Tl2S", "space_group": "P3", "share_of_atoms": 0.429, "formation_energy_eV_per_atom": -0.418, "structure_is_from": "the Materials Project"}], "energy_above_that_mixture_meV_per_atom": -5}, "notes_on_the_results": {"notes": ["Through its 5 S, Tl1 shares edges with 4 Tl and 4 Cm, and corners with 5 Tl (Tl–S–Tl 77 to 172°) and 4 Cm. Through its 3 S, Tl2 shares edges with 1 Tl and 2 Cm, and corners with 9 Tl (Tl–S–Tl 76 to 173°). Through its 4 S, Tl3 shares edges with 3 Tl and 2 Cm, and corners with 8 Tl (Tl–S–Tl 76 to 173°) and 2 Cm. Through its 6 S, Cm shares edges with 8 Tl and 4 Cm, and corners with 6 Tl.", "The formation energy is relative to hcp Tl, antiferromagnetic distorted double hcp Cm and orthorhombic S₈.", "Its band edges weren't searched for again with spin–orbit coupling, so its gap with that may be too wide."]}, "run_times": {"relaxation_and_ground_state": ["r²SCAN+rVV10 single point, 4 runs (14 atoms, spin-polarised): from 42 s (16 k-points, light settings) to 1.7 min (24 k-points) on 4 vCPUs (Intel Xeon), summing to 4.2 min.", "r²SCAN+rVV10 single point, 8 runs (spin-polarised, light settings): from 21 s (28 atoms, 15 k-points) to 49 s (28 atoms, 8 k-points) on 16 vCPUs (Intel Xeon), summing to 4.2 min.", "r²SCAN+rVV10 relaxation, 4 runs (spin-polarised): from 82 s (14 atoms, 100 k-points, 2 steps) to 8.8 min (28 atoms, 60 k-points, 5 steps) on 16 vCPUs (Intel Xeon), summing to 16 min.", "r²SCAN+rVV10 single point with band energies, 5 runs (28 atoms, spin-polarised): from 52 s (8 k-points, bands at 14 k-points) to 8.5 min (60 k-points, bands at 83 k-points) on 16 vCPUs, summing to 24 min.", "r²SCAN+rVV10+SOC single point with band energies (28 atoms, 8 k-points, bands at 14 k-points): 11 min on 16 vCPUs (Intel Xeon).", "Together these used 15 vCPU-hours."]}}